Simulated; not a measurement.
{"formula": "FeNi14Rh", "space_group": "Amm2", "property": "relaxed structure and formation energy", "method": {"name": "r²SCAN", "program": "dft", "known_error": "On magnetic metals in our tests, it missed measured formation enthalpies by 0.08 eV per atom and volumes by 2% on average. Its competing phases and elements may have used any of our builds. Put on one zero, their energies agreed within 0.13 meV per atom in nine of ten, but about one magnetic run in fifty ended in another state."}, "notes": ["A learned potential took the relaxation's first steps, and DFT finished it. No distortion of lower symmetry was looked for, except any that an order of spins or orbitals brings, so the crystal may be unstable against one.", "The hull is built from a list of measured and predicted phases of these elements, in the same method. Most of those were relaxed by a learned potential and then loosely by DFT, which in a few left the potential's cell as it was.", "In our tests the cohesive energies of 22 transition metals missed by 0.4 eV per atom on average, and a compound carries its elements' errors in proportion.", "The states at the Fermi level are averaged over about 0.1 eV.", "A label such as Ni1 counts that element's sites, in the structure's order.", "The formation energy is relative to ferromagnetic bcc Fe, ferromagnetic fcc Ni and fcc Rh.", "Our list of phases has no other structure of this formula, so none was compared.", "r²SCAN puts the magnetic metals Cr, Fe and Co too low in energy beside many of their compounds, so one that has been made can seem unstable, most of all where that element is among its competing phases. In our tests, the formation energies of CoSb, Co₂P, Zr₂Co, HfCo₂, FeGe, FeSi and Cr₃Si lay about 0.1 to 0.2 eV per atom above measured ones, but those of Pt's alloys with Cr or Fe (CrPt₃, FePt, FePt₃ and Fe₃Pt) lay about as far below.", "The calculation leaves out spin–orbit coupling, which is strong on Rh, and can change or remove the moments, and with them the order and any gap.", "r²SCAN can give a metal moments that are too large, or that the real one lacks, and can choose the wrong order."], "structure": {"cell": {"a": 8.129, "b": 4.973, "c": 8.625}, "sites": [["Fe", "2a", 0, 0, 0], ["Ni", "2b", 0.5, 0, 0.1677], ["Ni", "2b", 0.5, 0, 0.6674], ["Ni", "4c", 0.2504, 0, 0.835], ["Ni", "4c", 0.2535, 0, 0.3329], ["Ni", "4d", 0, 0.249, 0.2488], ["Ni", "4e", 0.5, 0.2504, 0.9165], ["Ni", "8f", 0.2541, 0.247, 0.0847], ["Rh", "2a", 0, 0, 0.4986]], "relaxed_in": "r²SCAN", "before_relaxation": {"source": "a calculated one from the Alexandria database", "space_group": "Amm2", "cell": {"a": 8.198, "b": 5.033, "c": 8.72}, "sites": [["Fe", "2a", 0, 0, 0], ["Ni", "2b", 0.5, 0, 0.166], ["Ni", "2b", 0.5, 0, 0.6666], ["Ni", "4c", 0.2493, 0, 0.8335], ["Ni", "4c", 0.2534, 0, 0.3318], ["Ni", "4d", 0, 0.249, 0.2489], ["Ni", "4e", 0.5, 0.2494, 0.9159], ["Ni", "8f", 0.2533, 0.2478, 0.0837], ["Rh", "2a", 0, 0, 0.4988]]}}, "values": {"formation_energy_eV_per_atom": -0.003, "energy_above_hull_meV_per_atom": 32, "cohesive_energy_eV_per_atom": 4.71, "band_gap_eV": 0.0, "states_at_fermi_level_per_eV_per_atom": 1.02, "unenhanced_sommerfeld_coefficient_mJ_per_K2_per_mol_of_atoms": 2.4, "density_g_per_cm3": 9.34, "volume_Å3_per_atom": 10.9, "magnetic_order": "ferromagnetic", "kind_of_order_is_decided_in_this_method": true, "net_moment_μB_per_formula_unit": 14.1, "dimensions_of_bonding": 3, "is_polar": true, "nearest_neighbours_Å": {"Ni–Ni": 2.45, "Fe–Ni": 2.48, "Ni–Rh": 2.49}, "neighbours": {"Fe": "10 Ni (4 at 2.48, 2 at 2.50 and 4 at 2.51 Å) and 2 Rh at 2.49 Å [anticuboctahedron]", "Ni1, Ni2 and Ni6": "12 Ni at 2.45 to 2.50 Å [anticuboctahedron]", "Ni3": "11 Ni (4 at 2.48, 3 at 2.49 and 4 at 2.50 Å) and 1 Fe at 2.48 Å [cuboctahedron]", "Ni4": "11 Ni at 2.46 to 2.51 Å and 1 Rh at 2.51 Å [cuboctahedron]", "Ni5": "8 Ni (1 at 2.48, 5 at 2.50 and 2 at 2.51 Å), 2 Fe at 2.48 and 2.50 Å and 2 Rh at 2.49 Å [anticuboctahedron]", "Ni7": "10 Ni at 2.45 to 2.52 Å, 1 Fe at 2.51 Å and 1 Rh at 2.53 Å [cuboctahedron]", "Rh": "10 Ni (4 at 2.49, 2 at 2.51 and 4 at 2.53 Å) and 2 Fe at 2.49 Å [anticuboctahedron]"}, "lowest_mixture_of_other_formulas": [{"formula": "FeNi8", "space_group": "I4/mmm", "share_of_atoms": 0.562, "formation_energy_eV_per_atom": -0.06, "structure_is_from": "Alexandria"}, {"formula": "Ni4Rh", "space_group": "I4/m", "share_of_atoms": 0.312, "formation_energy_eV_per_atom": -0.002, "structure_is_from": "Alexandria"}, {"formula": "Ni", "share_of_atoms": 0.125}], "energy_above_that_mixture_meV_per_atom": 32}, "run_times": {"relaxation_and_ground_state": ["The learned potential PET-OMat, first guess at the structure, which DFT may not use (16 atoms): 8 s on 4 vCPUs (Intel Xeon).", "r²SCAN single point, 2 runs (16 atoms): 41 s (48 k-points, spin-polarised) and 55 s (256 k-points, light settings) on 4 vCPUs (Intel Xeon).", "r²SCAN single point, 9 runs (spin-polarised): from 16 s (16 atoms, 256 k-points, light settings) to 5.7 min (64 atoms, 120 k-points) on 16 vCPUs, summing to 21 min.", "r²SCAN relaxation, 3 runs (spin-polarised, 5 steps): from 39 s (16 atoms, 256 k-points) to 5.1 min (32 atoms, 128 k-points) on 16 vCPUs, summing to 10 min.", "r²SCAN single point, 2 runs (32 atoms, 128 k-points, spin-polarised, light settings): 2.3 to 3.8 min each on 16 vCPUs.", "r²SCAN single point with band energies (16 atoms, 1,296 k-points, bands at 223 k-points, spin-polarised): 2.7 min on 16 vCPUs (AMD EPYC).", "Together these used 11 vCPU-hours."]}}